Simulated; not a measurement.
{"formula": "BaTiSi3O9", "space_group": "P-6c2", "property": "surface energy and band edges", "of": {"face": "(0 0 0 1)", "terminations": ["half a plane of O, with BaTi at 1.11 Å beneath it as cut", "half a plane of O, with Si3O3 at 1.34 Å beneath it as cut"]}, "method": {"name": "r²SCAN on a slab", "program": "dft"}, "notes": ["The cut leaves half of one plane on each side, and a face that ends in a whole plane can have very different values.", "The cut breaks 3.9 Ba–O (2.77 Å), 3.9 Si–O (1.61 Å) and 3.9 Ti–O (1.95 Å) bonds per nm², besides 7.8 Ba–O (3.44 Å) contacts, for the two new faces together.", "The slab's two sides differ, so its energy and stress are their means, and any pair of numbers is in the order of the terminations.", "The slab is bare and stoichiometric. A learned potential (PET-OMat) chose its cut.", "The remaining notes are on the crystal's structure and ground state.", "In a wide-gap oxide of Ti, V, Nb, Ta, Mo or W, the gap in r²SCAN is typically 0 to 15% below the measured edge of absorption, by our tests."], "caution": "Some of these results are doubtful; see the notes after them.", "structure": {"cell": {"a": 6.653, "c": 9.797}, "sites": [["Ba", "2a", 0, 0, 0], ["Ti", "2c", "1/3", "2/3", 0], ["Si", "6k", 0.448, 0.0443, 0.25], ["O", "6k", 0.4123, 0.2722, 0.25], ["O", "12l", 0.0969, 0.4211, 0.1131]], "relaxed_in": "r²SCAN", "starting_structure": "a measured one from the Crystallography Open Database", "slab": {"atoms": 168, "thickness_A": 29.4, "surface_cell": {"a": 6.65, "b": 11.52, "gamma": 90.0}}}, "values": {"mean_surface_energy_J_per_m2": null, "ionisation_energy_eV": null, "electron_affinity_eV": null}, "ground_state": {"method": "r²SCAN", "program": "dft", "energy_above_hull_meV_per_atom": 0, "magnetic_order": "none"}, "notes_on_the_results": {"notes": ["As cut, the slab has an electric field inside, from a polar cut or from charge that passes between its sides, and it wasn't relaxed. Another termination of this face needn't have one. Such a field tilts a slab's levels, and makes its energy depend on its thickness. So its figures are unreliable, and none is given as a value."], "on_the_method": {"known_error": "None applies, since it gives no value."}}, "run_times": {"this_property": ["The learned potential PET-OMat, first guess at the structure, which DFT may not use (28 atoms): 10 s on 4 vCPUs (AMD EPYC).", "The learned potential PET-OMat, screening and relaxations of candidate slabs, 5 runs: from 3.6 min (at most 128 atoms, 1 face) to 13 min (at most 128 atoms, 9 faces) on 16 vCPUs, summing to 37 min.", "r²SCAN single point, 19 runs: from 17 s (56 atoms, 24 k-points) to 16 min (168 atoms, 45 k-points, cell with vacuum) on 16 vCPUs (AMD EPYC), summing to 63 min.", "r²SCAN single point, 5 runs (28 atoms): from 32 s (40 k-points) to 4.9 min (648 k-points) on 4 vCPUs, summing to 8.7 min.", "r²SCAN relaxation in a fixed cell, 4 runs (cell with vacuum): from 84 s (84 atoms, 6 k-points, 7 steps) to 3.8 min (140 atoms, 6 k-points, 8 steps) on 16 vCPUs (AMD EPYC), summing to 11 min.", "r²SCAN single point with band energies, 2 runs (bands at 14 k-points, cell with vacuum): 5.5 min (140 atoms, 10 k-points) and 5.7 min (168 atoms, 15 k-points) on 16 vCPUs (AMD EPYC).", "r²SCAN single point with band energies, 2 runs (28 atoms, bands at 1 k-point): 18 s (48 k-points) and 19 s (18 k-points) on 4 vCPUs (AMD EPYC).", "HSE06 single point with band energies (28 atoms, 18 k-points, bands at 1 k-point): 19 s on 16 vCPUs (AMD EPYC).", "HSE06 single point, 2 runs (6 k-points, cell with vacuum): 40 min (84 atoms) and 52 min (112 atoms) on 32 vCPUs (AMD EPYC).", "Together these used 82 vCPU-hours.", "These runs were for 5 cuts of its faces together."]}}